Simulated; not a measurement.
{"material": "amorphous SiO₂/largely crystalline HfO₂ with an oxide layer of 75% Y and 25% Ta", "family": "dipole layers between amorphous silica and largely crystalline hafnia", "design": {"dopant": "Y", "codopant": "Ta", "share": 25}, "added_cations_1e14_per_cm2": {"Ta": 1.81, "Y": 5.44}, "method": "Learned potentials made this structure. NEP89 quenched the two films, and PET-MAD relaxed them, and then, with every mass set to 25 u, melted the middle of the stack at 5000 K, held it at 3200 K for 4.5 ps, cooled it to 1400 K in 9 ps and then to 100 K, and relaxed it. r²SCAN at 500 eV (PAW, Γ point, dipole correction) then relaxed it for up to 12 steps, towards 0.12 eV/Å. Atoms tagged 0 stayed where the potentials put them, and those tagged 2 moved as one body. The undoped stacks' and crystalline oxides' values were calculated beforehand in the DFT code, with the same PAW files. A threshold shift is the vacuum step of a blank, which is the same stack with a layer of HfO₂, less this stack's.", "check_against_measurements": "This method missed its check: for six elements, differences between mean shifts were 0.32 V off, where 0.25 was allowed and predicting no change gives 0.44. That supports a large change's direction, and not its size. The other quantities are unchecked. Measured with Y alone, in other stacks: −0.14 V for 0.1 nm of its oxide, and −0.22 V for 0.7 nm (Zheng et al., IEEE Transactions on Electron Devices, 2022).", "limits": "There is no silicon channel, gate metal or fixed charge, and the layer was put at the interface by hand. The potentials have no explicit long-range electrostatics. PET-MAD's energies favour large dipoles more than r²SCAN's do, so it probably exaggerates differences between layers. The slab's free faces can set its gap. The melt's height is fixed by an assumed volume for each oxide, which the added thickness mostly repeats.", "note": "This is one small glass. Its step scatters from glass to glass by 0.6 to 1.2 V, depending on the layer, so only the mean of many is a prediction. A state's shares are as the DFT code divides it among the atoms, and another division would give other shares.", "zero_of_the_shifts": "The blank only adds HfO₂ to HfO₂, which should shift nothing, yet its vacuum step lies 0.26 ± 0.05 V from that of the stack with no layer, for an unknown cause. So the zero of these shifts is unsure by about that much, and those from the blank were mostly more negative than the measured ones. This layer's mean shift is negative from the blank and positive from the stack with no layer, so the calculation doesn't show which way it moves a threshold.", "threshold_shift_of_all_cells_V": {"mean": -0.205, "standard_error": 0.072, "cells": 128, "mean_from_the_stack_with_no_layer": 0.06}, "r2SCAN": {"vacuum_step_hafnia_less_silica_eV": -0.943, "slab_gap_eV": 4.276, "highest_filled_state_shares": {"O": 0.95, "Si": 0.0, "Hf": 0.05, "Y": 0.0, "Ta": 0.0}, "lowest_empty_state_shares": {"O": 0.35, "Si": 0.0, "Hf": 0.17, "Y": 0.05, "Ta": 0.43}, "threshold_shift_V": -0.159, "largest_force_left_eV_per_angstrom": 0.074, "dopants": {"Ta": {"effective_coordination_number": 4.41, "oxygen_bond_angstrom": 1.903, "share_of_its_oxygens_on_Si": 0.2, "share_of_its_oxygens_on_Hf": 0.5}, "Y": {"effective_coordination_number": 4.92, "oxygen_bond_angstrom": 2.257, "share_of_its_oxygens_on_Si": 0.54, "share_of_its_oxygens_on_Hf": 0.29}}, "Si_O_Si_bridges": 43, "oxygens_on_one_Si": 10, "O_O_bonds": 0}, "structure_from_the_learned_potentials": {"cell_angstrom": [10.5, 10.5, 29.0], "elements": "O Si O Si O O Si Si O Si O Si O O O O Si O O O O Si Si O O O Si O O O O O Si O O O O Si O O O O Si O O Si Si Si O O O Si O O Si O O O O O O Si Si O O O O O Si Si Si Si O O O O O Hf O Hf O Hf O O O O Hf O O O Hf O O O Hf Hf O O O O O Hf O O O Hf O O O O O Hf Hf Hf Hf Hf Hf O O Hf O O O O Hf Hf O Hf O O Hf O Hf O O O O Hf Hf Hf O O O O O Y O O Y O Y O O O Ta Y O Ta Y O Y O O O O O", "tags": "1100011110000011101010000110011010101000100101000000110010011111111111001212111211112212122112111112212212221221121221222122121222221111221212111111111111111111111111", "positions_angstrom": [[9.141, 5.931, 17.086], [7.62, 2.531, 11.203], [5.775, 4.204, 5.412], [0.482, 7.724, 6.055], [7.397, 4.171, 7.422], [2.824, 3.315, 9.685], [5.818, 0.408, 10.86], [3.74, 8.87, 12.267], [7.345, 3.784, 12.158], [7.151, 4.893, 5.975], [1.87, 5.605, 8.29], [2.647, 4.184, 8.301], [4.549, 8.046, 6.313], [10.038, 4.964, 7.286], [7.319, 2.685, 9.583], [6.243, 6.273, 10.728], [5.003, 6.716, 9.743], [0.224, 9.252, 5.511], [7.926, 7.877, 9.78], [6.677, 8.81, 7.426], [4.924, 1.675, 10.276], [1.114, 0.074, 5.963], [10.056, 5.0, 5.655], [2.691, 8.866, 8.216], [0.391, 0.531, 7.332], [0.98, 6.909, 11.933], [3.327, 1.855, 10.307], [0.072, 7.45, 7.631], [1.223, 1.496, 5.182], [10.149, 5.999, 9.737], [9.548, 9.742, 11.673], [8.544, 4.627, 5.151], [3.212, 9.285, 9.655], [0.797, 4.043, 5.175], [0.851, 0.773, 12.287], [3.434, 2.932, 5.466], [6.648, 10.165, 9.67], [5.918, 7.465, 6.944], [4.088, 4.281, 7.565], [10.306, 6.548, 5.173], [6.85, 1.206, 11.791], [8.363, 1.619, 7.517], [0.286, 5.98, 8.311], [0.296, 4.508, 11.754], [2.669, 10.062, 6.017], [7.538, 7.149, 11.169], [9.507, 0.617, 8.139], [7.537, 9.067, 8.772], [5.611, 6.534, 8.236], [2.092, 7.518, 6.003], [8.942, 9.605, 8.244], [4.738, 3.371, 6.369], [9.171, 2.102, 11.713], [10.029, 0.998, 9.661], [7.131, 2.637, 7.906], [1.788, 3.089, 7.428], [8.802, 6.342, 11.832], [5.706, 2.26, 7.139], [6.842, 6.506, 6.007], [7.016, 8.093, 12.381], [4.591, 8.358, 9.749], [9.982, 0.714, 11.275], [5.853, 7.453, 13.339], [3.768, 5.788, 10.124], [4.792, 10.046, 11.798], [2.55, 8.892, 11.103], [1.036, 2.994, 13.785], [2.9, 0.424, 9.657], [1.883, 1.807, 13.087], [10.313, 5.98, 11.334], [1.808, 2.898, 5.791], [3.081, 8.616, 6.651], [0.264, 0.561, 18.193], [1.95, 9.043, 23.845], [8.842, 2.845, 19.98], [5.45, 9.041, 23.841], [5.334, 7.986, 19.805], [9.034, 9.849, 17.989], [8.907, 0.29, 19.981], [3.701, 2.644, 23.407], [2.517, 9.652, 16.256], [3.668, 1.414, 19.797], [5.384, 8.552, 14.43], [7.556, 8.451, 18.582], [3.703, 4.113, 22.016], [7.202, 4.112, 22.025], [5.492, 4.176, 17.914], [1.959, 6.6, 23.79], [2.635, 8.083, 19.021], [0.2, 4.116, 22.029], [7.199, 2.639, 23.412], [2.865, 1.226, 14.17], [5.487, 0.247, 20.203], [8.949, 6.599, 23.797], [3.709, 6.62, 19.749], [0.147, 1.832, 19.728], [3.686, 4.412, 13.457], [8.719, 5.592, 20.088], [2.117, 5.392, 20.148], [1.954, 3.792, 23.837], [7.204, 1.387, 21.826], [5.624, 9.439, 18.473], [3.708, 6.642, 21.831], [0.192, 1.39, 21.831], [5.68, 0.746, 15.706], [5.453, 5.231, 22.313], [0.198, 9.362, 22.031], [7.203, 6.64, 21.834], [6.915, 5.527, 18.119], [3.699, 9.362, 22.024], [8.948, 3.791, 23.845], [8.782, 4.447, 18.477], [1.96, 4.341, 18.391], [3.701, 7.893, 23.418], [1.796, 9.589, 18.188], [0.2, 7.895, 23.425], [8.95, 5.232, 22.321], [1.959, 0.161, 20.131], [5.451, 1.348, 23.777], [7.2, 7.892, 23.421], [3.699, 1.387, 21.825], [8.738, 0.254, 16.276], [7.202, 9.359, 22.027], [5.452, 6.598, 23.791], [7.318, 1.628, 16.184], [0.198, 2.644, 23.415], [2.622, 3.202, 16.816], [5.451, 10.475, 22.308], [0.202, 6.642, 21.839], [8.948, 9.043, 23.849], [1.948, 10.479, 22.314], [5.448, 3.79, 23.838], [7.043, 6.772, 19.725], [3.788, 0.255, 18.159], [7.024, 0.442, 18.122], [10.429, 8.061, 14.84], [1.948, 1.352, 23.782], [8.948, 10.479, 22.315], [7.195, 1.673, 19.71], [1.953, 5.232, 22.315], [3.856, 5.299, 18.154], [8.946, 1.349, 23.788], [0.082, 3.552, 18.339], [5.483, 5.46, 20.23], [4.469, 7.418, 12.385], [9.48, 3.81, 13.498], [2.859, 9.071, 13.606], [4.799, 8.353, 17.03], [0.605, 8.832, 12.967], [2.105, 2.678, 19.641], [3.704, 1.373, 16.091], [5.248, 2.679, 19.278], [7.439, 2.966, 17.861], [6.273, 6.05, 13.952], [3.754, 8.383, 15.455], [5.887, 4.009, 13.937], [0.059, 8.486, 17.607], [0.018, 6.742, 16.185], [2.627, 4.882, 11.678], [5.31, 3.461, 16.086], [2.235, 4.598, 15.137], [0.107, 5.34, 14.822], [3.06, 6.742, 15.234], [7.862, 2.972, 14.787], [1.432, 5.815, 17.059], [2.793, 2.298, 11.79]]}, "structure_after_r2SCAN": {"cell_angstrom": [10.5, 10.5, 29.0], "elements": "O Si O Si O O Si Si O Si O Si O O O O Si O O O O Si Si O O O Si O O O O O Si O O O O Si O O O O Si O O Si Si Si O O O Si O O Si O O O O O O Si Si O O O O O Si Si Si Si O O O O O Hf O Hf O Hf O O O O Hf O O O Hf O O O Hf Hf O O O O O Hf O O O Hf O O O O O Hf Hf Hf Hf Hf Hf O O Hf O O O O Hf Hf O Hf O O Hf O Hf O O O O Hf Hf Hf O O O O O Y O O Y O Y O O O Ta Y O Ta Y O Y O O O O O", "tags": "1100011110000011101010000110011010101000100101000000110010011111111111001212111211112212122112111112212212221221121221222122121222221111221212111111111111111111111111", "positions_angstrom": [[8.889, 5.9, 16.934], [7.558, 2.524, 11.199], [5.775, 4.204, 5.412], [0.482, 7.724, 6.055], [7.397, 4.171, 7.422], [2.801, 3.304, 9.672], [5.77, 0.399, 10.839], [3.673, 8.856, 12.235], [7.298, 3.79, 12.138], [7.151, 4.893, 5.975], [1.87, 5.605, 8.29], [2.647, 4.184, 8.301], [4.549, 8.046, 6.313], [10.038, 4.964, 7.286], [7.282, 2.674, 9.577], [6.211, 6.266, 10.724], [4.98, 6.709, 9.732], [0.224, 9.252, 5.511], [7.898, 7.873, 9.778], [6.677, 8.81, 7.426], [4.877, 1.661, 10.237], [1.114, 0.074, 5.963], [10.056, 5.0, 5.655], [2.691, 8.866, 8.216], [0.391, 0.531, 7.332], [0.949, 6.84, 11.917], [3.28, 1.843, 10.294], [0.072, 7.45, 7.631], [1.223, 1.496, 5.182], [10.126, 5.987, 9.726], [9.481, 9.719, 11.604], [8.544, 4.627, 5.151], [3.196, 9.272, 9.653], [0.797, 4.043, 5.175], [0.778, 0.752, 12.252], [3.434, 2.932, 5.466], [6.642, 10.17, 9.669], [5.918, 7.465, 6.944], [4.088, 4.281, 7.565], [10.306, 6.548, 5.173], [6.754, 1.224, 11.797], [8.363, 1.619, 7.517], [0.286, 5.98, 8.311], [0.19, 4.458, 11.728], [2.669, 10.062, 6.017], [7.488, 7.159, 11.169], [9.507, 0.617, 8.139], [7.537, 9.067, 8.772], [5.611, 6.534, 8.236], [2.092, 7.518, 6.003], [8.942, 9.605, 8.244], [4.738, 3.371, 6.369], [9.089, 2.059, 11.708], [10.018, 1.018, 9.649], [7.131, 2.637, 7.906], [1.788, 3.089, 7.428], [8.76, 6.365, 11.824], [5.706, 2.26, 7.139], [6.842, 6.506, 6.007], [6.949, 8.102, 12.374], [4.577, 8.347, 9.742], [9.922, 0.701, 11.248], [5.777, 7.464, 13.328], [3.748, 5.765, 10.088], [4.717, 10.038, 11.756], [2.494, 8.842, 11.063], [0.95, 2.971, 13.755], [2.853, 0.405, 9.662], [1.797, 1.794, 13.047], [10.248, 5.941, 11.324], [1.808, 2.898, 5.791], [3.081, 8.616, 6.651], [-0.004, 0.563, 18.112], [1.667, 9.08, 23.747], [8.57, 2.872, 19.886], [5.167, 9.078, 23.743], [5.068, 8.009, 19.737], [8.785, 9.844, 17.914], [8.638, 0.317, 19.9], [3.418, 2.68, 23.309], [2.313, 9.638, 16.168], [3.386, 1.434, 19.708], [5.271, 8.556, 14.404], [7.306, 8.466, 18.532], [3.42, 4.15, 21.918], [6.92, 4.149, 21.927], [5.223, 4.206, 17.83], [1.676, 6.637, 23.691], [2.373, 8.104, 18.907], [-0.083, 4.153, 21.93], [6.917, 2.676, 23.314], [2.774, 1.17, 14.104], [5.217, 0.286, 20.114], [8.667, 6.636, 23.698], [3.439, 6.644, 19.652], [-0.128, 1.854, 19.634], [3.572, 4.431, 13.405], [8.455, 5.619, 19.981], [1.839, 5.431, 20.049], [1.671, 3.829, 23.739], [6.922, 1.424, 21.727], [5.384, 9.462, 18.427], [3.426, 6.678, 21.733], [-0.09, 1.427, 21.732], [5.467, 0.771, 15.619], [5.17, 5.267, 22.215], [-0.085, 9.398, 21.933], [6.92, 6.676, 21.736], [6.654, 5.55, 18.028], [3.416, 9.398, 21.926], [8.666, 3.827, 23.747], [8.514, 4.468, 18.377], [1.685, 4.355, 18.32], [3.419, 7.929, 23.32], [1.547, 9.607, 18.078], [-0.083, 7.932, 23.326], [8.668, 5.268, 22.223], [1.694, 0.18, 20.028], [5.169, 1.384, 23.679], [6.918, 7.928, 23.323], [3.416, 1.423, 21.727], [8.506, 0.227, 16.195], [6.92, 9.396, 21.929], [5.169, 6.634, 23.692], [7.107, 1.613, 16.119], [-0.084, 2.68, 23.317], [2.391, 3.222, 16.759], [5.168, 10.512, 22.21], [-0.08, 6.679, 21.741], [8.666, 9.079, 23.751], [1.666, 10.515, 22.216], [5.165, 3.826, 23.74], [6.773, 6.786, 19.639], [3.536, 0.266, 18.074], [6.788, 0.456, 18.039], [10.279, 8.03, 14.723], [1.666, 1.388, 23.684], [8.666, 10.516, 22.217], [6.928, 1.704, 19.621], [1.671, 5.269, 22.217], [3.586, 5.318, 18.069], [8.664, 1.385, 23.69], [-0.186, 3.558, 18.236], [5.207, 5.475, 20.125], [4.407, 7.411, 12.354], [9.376, 3.78, 13.496], [2.756, 9.052, 13.544], [4.619, 8.366, 16.977], [0.516, 8.794, 12.89], [1.828, 2.703, 19.565], [3.512, 1.415, 16.044], [4.962, 2.692, 19.162], [7.168, 2.984, 17.774], [6.196, 6.058, 13.928], [3.601, 8.405, 15.392], [5.761, 4.027, 13.892], [-0.196, 8.48, 17.498], [-0.211, 6.745, 16.106], [2.546, 4.9, 11.632], [5.051, 3.498, 15.992], [2.105, 4.636, 15.083], [-0.038, 5.322, 14.741], [2.937, 6.75, 15.194], [7.699, 2.979, 14.76], [1.201, 5.849, 16.982], [2.721, 2.283, 11.762]]}, "run_times": ["melt and quench of 2 cells with the learned potential PET-MAD, 64 runs (166 atoms): 3,038 to 5,411 s each on 4 vCPUs (AMD EPYC).", "r²SCAN relaxation, 128 runs (166 atoms): 117 to 782 s each on 16 vCPUs (AMD EPYC, Intel Xeon).", "HSE06 single point, 4 runs (166 atoms): 373 to 841 s each on 16 vCPUs (AMD EPYC, Intel Xeon)."]}